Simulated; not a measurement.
{"formula": "Li2O", "space_group": "Fm-3m", "property": "lattice thermal conductivity", "of": {"temperature_K": 600}, "method": {"name": "the phonons' Boltzmann equation with three-phonon, four-phonon and isotope scattering, and wave-like tunnelling between branches, on forces from r²SCAN", "program": "The DFT code, phono3py 4.13 and FourPhonon 1.3, with our own scripts for the force constants", "known_error": "In our test of r²SCAN near 300 K on 7 crystals with such strongly damped phonons, it was typically a factor of 1.4 from the measured value, and mostly too low."}, "notes": ["The conductivity is a mean over directions, for the perfect lattice as it is at 0 K, whether or not that survives to this temperature.", "The force constants were fitted to the forces in 70 randomly displaced supercells, with Born charges found by perturbation theory with r²SCAN.", "The strongest bonds set the cubic forces' share, which says little of a loosely held atom.", "The carriers' medians are weighted by the heat that each mode carries, and that of the free path needn't be the product of the other two. These medians follow whichever modes still carry the heat, so more scattering can raise them.", "Branches are counted from the lowest at each wavevector.", "The phonons' mesh has 4,913 wavevectors, and a listed mode's share of the heat is that of all its equivalent wavevectors together. The modes nearest Γ also stand for the longer waves that the mesh misses, so their shares, and those of the lowest frequencies, depend on the mesh. The four-phonon rates are sampled at random, so the lifetime and share of a mode that is scattered mostly that way can be far off.", "Tunnelling between branches is in the conductivity, and is left out of the shares of the heat and of the medians. Tunnelling isn't calculated again for any figure in grains, with one isotope or without four-phonon scattering.", "The grains' walls are taken to scatter every phonon.", "Wavevectors q are in the reciprocal axes of the conventional cell.", "The remaining notes are on the crystal's structure and ground state.", "The gap in r²SCAN is typically 20 to 30% too narrow, by our tests."], "caution": "Some of these results are doubtful; see the notes after them.", "structure": {"cell": {"a": 4.573}, "sites": [["Li", "8c", 0.25, 0.25, 0.25], ["O", "4a", 0, 0, 0]], "relaxed_in": "r²SCAN", "starting_structure": "a measured one from the Crystallography Open Database"}, "values": {"conductivity_W_per_m_K": 10, "isotopically_pure_conductivity_W_per_m_K": 10, "conductivity_in_100_nm_grains_W_per_m_K": 9.1, "lattice_thermal_diffusivity_mm2_per_s": 2.1, "isochoric_heat_capacity_MJ_per_m3_K": 4.7, "heat_carriers": {"median_free_path_nm": 3.6, "median_speed_km_per_s": 5.6, "median_lifetime_ps": 0.64, "percent_of_heat_capacity_that_carries_half_the_heat": 4.5}, "frequency_below_which_heat_is_carried_cm-1": {"50%": 248, "90%": 473}, "percent_of_heat_by_frequency_cm-1": {"0 to 100": 18, "100 to 200": 21, "200 to 300": 26, "300 to 400": 17, "400 to 500": 11, "500 to 600": 5, "over 600": 2}, "percent_of_heat_by_branch": {"1": 17, "2": 33, "3": 30, "4": 4, "5": 3, "6": 5, "7 to 9": 8}, "modes_that_carry_the_most_heat": [{"branch": 3, "at": "q = (2/17, 0, 0)", "equivalent_wavevectors": 6, "frequency_cm-1": 88, "speed_km_per_s": 10, "lifetime_ps": 7.3, "percent_of_heat": 2.9}, {"branch": 2, "at": "q = (2/17, 2/17, 0)", "equivalent_wavevectors": 12, "frequency_cm-1": 83, "speed_km_per_s": 6.7, "lifetime_ps": 9.7, "percent_of_heat": 2.9}, {"branch": 1, "at": "q = (1/17, 1/17, 1/17)", "equivalent_wavevectors": 8, "frequency_cm-1": 48, "speed_km_per_s": 6.4, "lifetime_ps": 12, "percent_of_heat": 2.8}, {"branch": 2, "at": "q = (1/17, 1/17, 1/17)", "equivalent_wavevectors": 8, "frequency_cm-1": 48, "speed_km_per_s": 6.4, "lifetime_ps": 12, "percent_of_heat": 2.8}, {"branch": 2, "at": "q = (3/17, 3/17, 1/17)", "equivalent_wavevectors": 24, "frequency_cm-1": 125, "speed_km_per_s": 6.4, "lifetime_ps": 4.7, "percent_of_heat": 2.0}, {"branch": 3, "at": "q = (1/17, 1/17, 1/17)", "equivalent_wavevectors": 8, "frequency_cm-1": 68, "speed_km_per_s": 9.0, "lifetime_ps": 3.9, "percent_of_heat": 1.8}, {"branch": 3, "at": "q = (3/17, 1/17, 1/17)", "equivalent_wavevectors": 24, "frequency_cm-1": 138, "speed_km_per_s": 9.5, "lifetime_ps": 1.6, "percent_of_heat": 1.8}, {"branch": 2, "at": "q = (5/17, 3/17, 1/17)", "equivalent_wavevectors": 48, "frequency_cm-1": 161, "speed_km_per_s": 6.3, "lifetime_ps": 1.4, "percent_of_heat": 1.1}], "heat_capacity_weighted_anharmonic_linewidth_percent_of_frequency": 5.3, "cubic_forces_at_classical_thermal_displacements_percent_of_harmonic": 25, "four_phonon_percent_of_heat_carrying_phonons_scattering": 20, "tunnelling_percent_of_conductivity": 10}, "ground_state": {"method": "r²SCAN", "program": "dft", "energy_above_hull_meV_per_atom": 0, "magnetic_order": "none"}, "notes_on_the_results": {"notes": ["The conductivity would be 28% higher without four-phonon scattering, and 2% lower in the relaxation-time approximation.", "Our own correction for the longest sound waves, which phono3py's mesh samples poorly, gives 6% of the conductivity.", "At 600 K its phonons are strongly damped. Heat then also shifts their frequencies, which is left out, and can change the value by a third or more.", "A separate calculation of its harmonic spectrum, by frozen waves, found no imaginary mode at its own wavevectors."]}, "run_times": {"this_property": ["Drawing of randomly displaced supercells: 1 s on 4 vCPUs (AMD EPYC).", "r²SCAN single point, 74 runs: from 2 s (18 atoms, 18 k-points) to 12 s (30 atoms, 24 k-points) on 4 vCPUs, summing to 5.2 min.", "r²SCAN DFPT permittivity and Born charges with their ground state (3 atoms, 7×7×7 k-mesh): 1 s on 4 vCPUs (AMD EPYC).", "phono3py and FourPhonon, phonon Boltzmann transport with three-phonon scattering and randomly sampled four-phonon processes, after a fit of force constants to given forces (3 atoms, 4,913 three-phonon q-points): 88 s on 16 vCPUs (Intel Xeon).", "Together these used 44 vCPU-minutes."]}}